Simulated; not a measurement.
{"subject": "Segregation of As in place of Si, at charge 0, to the Σ3 (111)[1-10] symmetric tilt boundary of Si (diamond)", "series": ["Guests in place of Si at the Σ3 (111)[1-10] symmetric tilt boundary of Si (diamond), in which the guest or its charge changes", "As in place of Si, at charge 0, at the grain boundaries of Si (diamond), in which the boundary changes"], "method": "Plane-wave PAW r²SCAN, at a cutoff of 390 eV, with no spin–orbit coupling, zero-point energy or entropy. The periodic cell has 180 sites and one guest for every 1.16 nm² of the boundary, 11.5 Å from its images. Its size is fixed, and its second boundary is 15.7 Å away. The learned potential PET-MAD proposed forms at the boundary from 14 starts. r²SCAN relaxed 2 of those forms, mostly the likeliest to be lowest, and then 6 distortions of its lowest. The perfect crystal, in a cell of 216 sites, was searched likewise. Throughout, the perfect crystal included, the guest replaces one Si atom. It may prefer another sort of site, which isn't compared here. A guest beside a vacancy wasn't tried, and a large one may lie lower there. Relaxations ran to 0.015 eV/Å, looser than the program's default, on 4 k-points with a Gaussian smearing of 0.01 eV. Each energy is a single point, with a search for lower electronic states, extrapolated to no smearing. The other cells' meshes are about as dense. The other methods are such single points on r²SCAN's lowest structures, scaled to their own volume of Si: HSE06 (300 eV, lengths × 0.999), DD-PBE0 (300 eV, lengths × 1.0024) and PBEsol (300 eV, lengths × 0.9978). DD-PBE0 is the dielectric-dependent hybrid, with 8.5% of exact exchange, from r²SCAN's ε∞ of the crystal. The hybrids' search is the program's lighter one, without its test of stability. Levels are one-electron energies, averaged over the k-points and counted from the perfect crystal's valence edge in the same method. Up to four near the gap are listed, if they lie in it or have a fifth of their weight near the guest. Neighbours are an element's atoms up to 1.25 times as far as its nearest. A segregation energy is a form's energy less that of the guest's lowest form in the perfect crystal, so a negative one means that the boundary binds it. For that, the perfect crystal's form was copied to places in the middle of a grain of the same cell and relaxed there, and their mean is the zero. The other methods take one copy, and are corrected by how far that lies from the mean in r²SCAN. Whether the guest would dissolve or precipitate isn't tested.", "known_errors": "In our tests on 11 cases in semiconductors, twice the area moved the lowest segregation energy by 0.02 eV on average (5% of the mean size, and at most 0.15 eV). Harder searches on other potentials found a form over 0.05 eV lower, in the bulk or at the boundary, in none of 20 random cases.", "lab_check": "Too few measurements could be compared to pass or fail our segregation energies in semiconductors. The mean error of r²SCAN was 0.62 eV for 3 enthalpies in polycrystalline Si (52% of their size, with all of ours too weakly bound). The median of three of our higher-energy boundaries stood for a polycrystal.", "clean_boundary": {"method": "r²SCAN", "crystal": "diamond", "sigma": 3, "disorientation_deg": 60.0, "energy_J_m2": 0.018, "excess_volume_A": 0.02, "roomiest_hole_radius_A": 2.52, "roomiest_hole_radius_in_the_bulk_A": 2.36, "repeat_in_coincidence_cells": 1, "found_by": "A search of 1,403 trials on interatomic potentials, ranked by the learned PET-MAD, varied the grains' slide, the boundary's number of atoms and its repeat, at the crystal's composition. r²SCAN relaxed the lowest candidates, and this is the lowest of those that ended soundly, or the simplest that ties with it."}, "gap_of_the_perfect_crystal_eV": {"r²SCAN": 0.77, "HSE06": 1.13, "DD-PBE0": 0.99, "PBEsol": 0.47}, "doubts": ["Some of these results are doubtful; see the notes after them."], "in_the_perfect_crystal": [{"form": "in place of Si", "note": "An electron or hole lies mostly in the host's states.", "r²SCAN": {"site_without_the_guest": {"neighbours": "4 Si at a mean 2.36 Å", "Voronoi_volume_A3": 20.2}, "guest_to_neighbours_A": {"Si": [2.43, 2.43, 2.43, 2.43]}, "guest_Voronoi_volume_A3": 21.5, "largest_move_of_the_host_A": 0.07, "guest_Bader_charge_e": -1.19, "levels": []}}], "in_a_grains_middle": [{"form": "in place of Si", "note": "An electron or hole lies mostly in the host's states.", "r²SCAN": {"site_without_the_guest": {"neighbours": "4 Si at a mean 2.36 Å", "Voronoi_volume_A3": 20.2}, "guest_to_neighbours_A": {"Si": [2.43, 2.43, 2.43, 2.43]}, "guest_Voronoi_volume_A3": 21.6, "largest_move_of_the_host_A": 0.08, "guest_Bader_charge_e": -1.15, "levels": [], "copies_from_their_mean_eV": [0.0, 0.0, 0.0, 0.0, 0.0, 0.0]}, "HSE06": {"levels": []}}], "at_the_boundary": [{"form": "in place of Si, 2.0 Å from the plane (the tightest site)", "such_places_per_nm2": 15.58, "note": "An electron or hole lies mostly in the host's states.", "r²SCAN": {"site_without_the_guest": {"neighbours": "4 Si at a mean 2.36 Å", "Voronoi_volume_A3": 20.0}, "guest_to_neighbours_A": {"Si": [2.43, 2.43, 2.43, 2.44]}, "guest_Voronoi_volume_A3": 21.4, "largest_move_of_the_host_A": 0.08, "guest_Bader_charge_e": -1.12, "levels": [], "segregation_energy_eV": -0.04}, "HSE06": {"levels": []}}, {"form": "in place of Si, 1.2 Å from the plane (the roomiest site)", "such_places_per_nm2": 15.58, "note": "An electron or hole lies mostly in the host's states.", "r²SCAN": {"site_without_the_guest": {"neighbours": "4 Si at a mean 2.37 Å", "Voronoi_volume_A3": 20.5}, "guest_to_neighbours_A": {"Si": [2.42, 2.43, 2.43, 2.44]}, "guest_Voronoi_volume_A3": 21.9, "largest_move_of_the_host_A": 0.08, "guest_Bader_charge_e": -1.14, "levels": [], "segregation_energy_eV": -0.01}}], "lowest_form": {"segregation_energy_eV": {"r²SCAN": -0.04, "HSE06": -0.04, "DD-PBE0": -0.05, "PBEsol": -0.03}, "agreement": "In r²SCAN, HSE06, DD-PBE0 and PBEsol the value is within 0.05 eV of zero."}, "structure": {"about": "The lowest form at the boundary, relaxed in r²SCAN, in Å, from the guest outwards. The boundary is normal to z.", "cell": [[11.549, 0.0, 0.0], [5.774, 10.002, 0.0], [0.0, 0.0, 31.471]], "atoms": "As 0.00 0.00 0.00; Si 0.00 0.00 -2.43; Si 1.98 -1.15 0.81; Si 0.00 2.30 0.80; Si -1.99 -1.16 0.80; Si 3.86 0.01 -0.01; Si 1.94 1.12 -3.14; Si 1.94 3.34 -0.01; Si 0.00 -2.24 -3.14; Si -1.94 1.12 -3.14; Si -1.94 3.34 -0.01; Si 1.92 -3.35 -0.01; Si -3.86 0.01 -0.01; Si -1.92 -3.35 -0.01; Si 0.00 2.22 3.17; Si 1.92 -1.12 3.17; Si -1.93 -1.12 3.17; Si 0.00 0.00 3.94; Si 3.85 2.22 0.79; Si 1.92 3.34 -2.36; Si 3.85 0.00 -2.36; Si -3.86 2.22 0.79; Si 1.93 -3.34 -2.36; Si -1.93 3.34 -2.36; Si 0.00 -4.45 0.79; Si -1.93 -3.34 -2.36; Si -3.86 -0.01 -2.36; Si 3.85 -2.23 -3.15; Si 0.00 4.45 -3.15; Si 3.84 2.22 3.16; Si -3.86 -2.23 -3.15; Si -3.85 2.22 3.16; Si 0.00 -4.45 3.16; Si 1.92 3.33 3.95; Si 3.85 0.00 3.95; Si -1.93 3.33 3.95; Si 1.92 -3.34 3.95; Si -3.86 0.00 3.95; Si -1.93 -3.34 3.95; Si 1.92 1.11 -5.50; Si 0.00 -2.22 -5.50; Si -1.93 1.11 -5.50; Si -5.78 -1.12 0.79; Si -3.86 -4.45 0.79; Si 0.00 0.00 6.30; Si 5.77 3.33 0.00; Si 5.77 1.11 -3.15; Si 3.85 4.44 -3.15; Si 1.92 -1.11 -6.29; Si 0.00 2.22 -6.29; Si -1.93 -1.11 -6.29; Si -5.78 -3.34 -0.01; Si -5.78 -1.12 3.16; Si -3.86 -4.45 3.16; Si 5.77 3.33 -2.36; Si 3.85 -2.22 -5.50; Si 0.00 4.44 -5.50; Si -3.85 -2.22 -5.50; Si -5.78 -3.34 -2.36; Si 1.92 3.33 6.30; Si 3.85 0.00 6.30; Si 1.92 -3.34 6.30; Si -1.93 3.33 6.30; Si -1.93 -3.34 6.30; Si -3.85 0.00 6.30; Si 1.92 1.11 7.09; Si 0.00 -2.22 7.09; Si -1.93 1.11 7.09; Si 3.85 2.22 -6.29; Si 0.00 -4.45 -6.29; Si -3.85 2.22 -6.29; Si 5.77 3.33 3.95; Si -5.78 -3.34 3.95; Si 5.77 1.11 -5.50; Si 3.85 4.44 -5.50; Si 3.85 -2.22 7.09; Si 0.00 4.44 7.09; Si -3.85 -2.22 7.09; Si -3.85 -4.45 -6.29; Si -5.78 -1.11 -6.29; Si -7.70 -4.45 0.79; Si 1.92 -1.11 -8.65; Si 0.00 2.22 -8.65; Si -1.93 -1.11 -8.64; Si 5.77 3.33 6.30; Si -5.78 -3.34 6.31; Si 3.85 4.44 7.09; Si 5.77 1.11 7.09; Si 7.69 4.44 -3.15; Si 0.00 0.00 -9.43; Si -7.70 -4.45 3.16; Si 1.92 1.11 9.45; Si 0.00 -2.22 9.44; Si -1.93 1.11 9.45; Si 3.85 2.22 -8.64; Si 0.00 -4.44 -8.64; Si -3.85 2.22 -8.64; Si 3.85 0.00 -9.43; Si 1.92 3.33 -9.43; Si 1.92 -3.33 -9.43; Si -1.93 3.33 -9.43; Si -1.93 -3.33 -9.43; Si -3.85 0.00 -9.43; Si 3.85 -2.22 9.45; Si 0.00 4.44 9.45; Si -3.85 -2.22 9.45; Si 7.70 4.44 -5.50; Si -3.85 -4.45 -8.65; Si -5.78 -1.11 -8.65; Si 1.92 -1.11 10.23; Si 0.00 2.22 10.23; Si -1.93 -1.11 10.23; Si -7.70 -4.45 -6.29; Si 5.77 1.11 9.45; Si 3.85 4.44 9.45; Si 3.85 2.22 10.23; Si 0.00 -4.45 10.23; Si -3.85 2.22 10.23; Si 7.70 4.44 7.09; Si 5.77 3.33 -9.43; Si -5.78 -3.33 -9.43; Si 0.00 0.00 -11.79; Si -3.85 -4.45 10.23; Si -5.78 -1.11 10.23; Si 3.85 0.00 -11.79; Si 1.92 -3.33 -11.79; Si 1.92 3.33 -11.79; Si -1.93 -3.33 -11.79; Si -1.93 3.33 -11.79; Si -3.85 0.00 -11.79; Si -7.70 -4.45 -8.65; Si 1.92 1.11 -12.58; Si 0.00 -2.22 -12.58; Si -1.93 1.11 -12.58; Si 1.92 -1.11 12.59; Si 0.00 2.22 12.59; Si -1.93 -1.11 12.59; Si 7.70 4.44 9.45; Si 3.85 -2.22 -12.58; Si 0.00 4.45 -12.58; Si -3.85 -2.22 -12.58; Si 3.85 2.22 12.59; Si 0.00 -4.45 12.59; Si -3.85 2.22 12.59; Si 0.00 0.00 13.37; Si 5.77 3.33 -11.78; Si -5.78 -3.33 -11.79; Si -7.70 -4.45 10.23; Si 5.77 1.11 -12.57; Si 3.85 4.45 -12.57; Si -3.85 -4.45 12.59; Si -5.78 -1.11 12.59; Si 3.85 0.00 13.37; Si 1.92 3.33 13.37; Si 1.92 -3.33 13.37; Si -1.93 3.33 13.37; Si -1.93 -3.33 13.37; Si -3.85 0.00 13.37; Si 5.77 3.33 13.37; Si -5.78 -3.33 13.37; Si 1.92 1.11 -14.95; Si 0.00 -2.22 -14.95; Si -1.93 1.11 -14.95; Si 7.70 4.45 -12.57; Si -7.70 -4.45 12.59; Si 3.85 -2.22 -14.95; Si 0.00 4.44 -14.95; Si -3.85 -2.22 -14.95; Si 0.00 0.00 15.73; Si 5.77 1.11 -14.95; Si 3.85 4.44 -14.95; Si 3.85 0.00 15.73; Si 1.92 3.33 15.73; Si 1.92 -3.33 15.73; Si -1.93 3.33 15.73; Si -1.93 -3.33 15.73; Si -3.85 0.00 15.73; Si 5.77 3.33 15.73; Si -5.78 -3.33 15.73; Si 7.70 4.44 -14.95"}, "notes_on_the_results": {"doubts": ["In r²SCAN, in the perfect crystal, an electron or hole lies mostly in the host's states and not at the guest, so the energy depends on the cell's size and k-points.", "In r²SCAN, HSE06, DD-PBE0 and PBEsol, in a grain's middle, an electron or hole lies mostly in the host's states and not at the guest, so the energy depends on the cell's size and k-points.", "In r²SCAN, HSE06 and PBEsol, at the boundary, an electron or hole lies mostly in the host's states and not at the guest, so the energy depends on the cell's size and k-points.", "In DD-PBE0, in a grain's middle, the program questioned a state or an energy (uneven_filling)."]}, "run_times": ["relaxations with the learned potential PET-MAD, which propose the guest's sites, 2 runs (180 to 216 atoms): 48 to 84 s each on 16 vCPUs (AMD EPYC).", "r²SCAN relaxation, 5 runs (180 to 216 atoms): 70 to 5,308 s each on 8 vCPUs (AMD EPYC, Intel Xeon).", "r²SCAN relaxation, in which at least one calculation stopped for want of memory, 16 runs: 156 to 1,120 s each on 8 vCPUs (AMD EPYC, AMD EPYC 9755, Intel Xeon).", "r²SCAN relaxation, 2 runs (216 atoms): 19 to 31 s each on one H100.", "r²SCAN relaxation, 2 runs (216 atoms): 27 to 28 s each on one H200.", "r²SCAN single point, with a search for lower electronic states, in the DFT code, 2 runs (216 atoms): 13 to 22 s each on one H200.", "r²SCAN band edges of the perfect crystal (2 atoms): 3 s on 16 vCPUs (AMD EPYC).", "r²SCAN relaxation, 12 runs (180 atoms): 229 to 2,397 s each on 16 vCPUs (AMD EPYC, Intel Xeon, Intel Xeon 6975P-C).", "r²SCAN single point, with a search for lower electronic states, in the DFT code, 9 runs (180 atoms): 454 to 2,545 s each on 8 vCPUs (AMD EPYC, AMD EPYC 9755, Intel Xeon).", "HSE06 stresses of the perfect crystal, for its lattice, in the DFT code (2 atoms): 7 s on 16 vCPUs (AMD EPYC).", "HSE06 single point, with a search for lower electronic states, in the DFT code, 3 runs (180 atoms): 22 to 37 s each on one H100.", "HSE06 band edges of the perfect crystal (2 atoms): 5 s on 16 vCPUs (AMD EPYC).", "r²SCAN electronic permittivity of the perfect crystal (2 atoms): 3 s on 16 vCPUs (AMD EPYC).", "DD-PBE0 stresses of the perfect crystal, for its lattice, in the DFT code (2 atoms): 12 s on 16 vCPUs (AMD EPYC).", "DD-PBE0 single point, with a search for lower electronic states, in the DFT code, 3 runs (180 atoms): 22 to 34 s each on one H100.", "DD-PBE0 band edges of the perfect crystal (2 atoms): 5 s on 16 vCPUs (AMD EPYC).", "PBEsol stresses of the perfect crystal, for its lattice, in the DFT code (2 atoms): 3 s on 16 vCPUs (AMD EPYC).", "PBEsol single point, with a search for lower electronic states, in the DFT code, 3 runs (180 atoms): 267 to 932 s each on 8 vCPUs (AMD EPYC 9755, Intel Xeon).", "PBEsol band edges of the perfect crystal (2 atoms): 3 s on 16 vCPUs (AMD EPYC)."]}